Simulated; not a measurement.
{"property": "formation energy and charge levels of a defect in a 2D semiconductor or insulator", "host": "monolayer WSe₂ (2H)", "formula": "WSe2", "defect": "Ti on a site of Se", "symbol": "Ti_Se", "series": ["Atoms on a site of Se, in monolayer WSe₂, with what is put in changing", "Monolayers with Ti on the site of an anion, with the host changing"], "method": "Plane-wave PAW DFT in our DFT code, on a free-standing monolayer that repeats only in its plane, with no symmetry and no vibrations. r²SCAN+rVV10 made 67 rough relaxations in a cell of 48 sites at one k-point, from different sites, remade bonds, random moves and net spins, and from the lowest neutral shapes among 120 relaxations in the learned potential PET-MAD and in another. r²SCAN+rVV10 relaxed the lowest few at each charge in the main cell of 108 sites at Γ, and HSE06, which has no dispersion here, relaxed the lowest few of those, and each charge's shape at the next. r²SCAN+rVV10 also tried HSE06's lowest. rev-vdW-DF2 relaxed only r²SCAN+rVV10's lowest, or failing that HSE06's. Each of these three functionals has its own lattice, which is held. Forces were brought under 0.025 eV/Å. The charges from −2 to +2 were tried. The screened hybrid is a single point on HSE06's structure. It is r²SCAN with a share of exact exchange that follows the sheet's calculated screening, from 6% at short range to 100% at long range. Spin–orbit coupling is only in the values that name it, which are single points with any moment along the normal. Each listed charge's lowest state in the main cell was tested by our DFT code's search for lower electronic states. A charged cell is corrected to a lone defect by our own form of the dielectric-slab correction (after Komsa and others, Phys. Rev. X 4, 031044), with r²SCAN+rVV10's static polarisabilities and the far atoms' potentials.", "lab_check_and_known_error": "This kind missed its lab check for levels, sites and ionisation energies, and passed it for the type of doping. The levels were measured by tunnelling in Mo and W dichalcogenides on substrates, while these sheets are free, and are themselves uncertain by 0.1 to 0.35 eV. With spin–orbit shifts added, HSE06's one-electron levels missed 21 measured depths by 0.30 eV on average (14% of the gap, against a mark of 10%), mostly by being shallower, and ordered 87% of clearly different pairs rightly. Its charge transition levels missed 12 by 0.29 eV (15%), the screened hybrid's by 0.27 (14%), and both ordered only 55% rightly. HSE06 had the measured type of doping in 24 of 26 cases, and the site, shape or spin in 10 of 14, some of them measured on thicker crystals, and two hosts' ionisation energies missed by 3% on average. Before doubtful measurements were set aside those were 25 of 29, 10 of 15 and, for three hosts, 6%. No formation energy was checked against a measurement. In r²SCAN+rVV10, and mostly in Mo and W dichalcogenides, a cell about twice as large moved formation energies and levels by 0.02 eV on average (under 1% of the mean energy or gap), though a shallow carrier's can move by 0.2. In that functional VASP repeated 49 formation energies to 0.02 eV on average (0.7% of their mean size), and 99 levels to under 0.01 eV (0.3% of the gap). In 59 cases from across this kind, a search with three times the starts found an HSE06 state that was over 0.1 eV lower (4% of a typical gap) at 10 of 195 charges, by up to 0.85 eV, though at none in a Mo or W dichalcogenide.", "definitions": "A defect counts as named while its guests stay near their sites and no other atom leaves its own by most of a bond. Other defects of the same atoms, such as swaps, weren't searched in full. Charge transition levels are thermodynamic, between the lowest shapes and spins found at each charge, and include the weakly screened energy of charging a sheet in vacuum. Of the band gaps, only the screened hybrid's and G₀W₀'s have that energy too, so a level just beyond another method's edge (a negative depth) can be inside a free sheet's gap. The screened hybrid's depths can be a few tenths of an eV too large, as its gap is mostly wider than G₀W₀'s and lacks spin–orbit coupling. A substrate or a dielectric would narrow the gap, and make donors and acceptors shallower. A carrier spreads over the cell if its mean weight on the outer half of the atoms is over 60% of that on all. A charge that is only such a carrier isn't counted, and a method that doesn't hold a charge has no value for its levels. A defect that is positive at mid-gap acts as a donor, and one that is negative as an acceptor, while a neutral one may still be a deep trap. There two charges are given where a level lies within 0.1 eV, and a neutral defect's spread carrier counts as given up. The screening length is 2π times the in-plane polarisability. One-electron levels are Kohn–Sham eigenvalues above that method's valence band, aligned by the far atoms with no charge correction. They're among the ten bands on either side of the last filled one, less those that spread over the cell. Without spin or spin–orbit coupling each holds two electrons. HSE06's solid reservoirs have r²SCAN+rVV10's cells, which are scaled to its own minimum unless they hold layers, chains or molecules. In a limit that is rich in one of the host's elements, the monolayer sets the other's, and no further compound is considered. A method in which the monolayer is unstable against its elements has no such limits. Heights count from the bent sheet, and nearest atoms are in Å from the defect's middle, with z along the normal. Moments are Hirshfeld's. A small v is a vacancy.", "notes": ["In HSE06 the level to the charge +2 lies well inside the valence band, and isn't listed.", "In HSE06 the level to the charge -2 lies well inside the conduction band, and isn't listed.", "In HSE06 the charge -1 is stable over less than 0.15 eV, which is within the method's error."], "host_values": {"lattice_constants_Å": {"HSE06": [3.287], "r²SCAN+rVV10": [3.299], "rev-vdW-DF2": [3.304]}, "bonds_in_HSE06_Å": {"W–Se": [2.52]}, "band_gap_eV": {"HSE06": 2.08, "screened hybrid": 2.58, "r²SCAN+rVV10": 1.7, "rev-vdW-DF2": 1.6, "r²SCAN+rVV10 with spin–orbit coupling": 1.41, "G₀W₀ from r²SCAN, on HSE06's structure": 2.35}, "valence_band_from_the_vacuum_eV": {"HSE06": -5.47, "screened hybrid": -5.77, "r²SCAN+rVV10": -5.34, "rev-vdW-DF2": -5.31, "r²SCAN+rVV10 with spin–orbit coupling": -5.09}, "static_screening_length_in_r²SCAN+rVV10_Å": 44.1, "formation_energy_eV_per_formula_unit": {"HSE06": -1.94, "r²SCAN+rVV10": -1.62, "rev-vdW-DF2": -1.48}}, "formation_energy_when_neutral_eV": {"from hcp Ti and solid Se (P3_121)": {"HSE06": 2.72, "r²SCAN+rVV10": 2.85, "rev-vdW-DF2": 2.76}, "on the two limits": "They are lower bounds, since a guest's own compounds with the host's elements may form first, which can raise them by several eV.", "W-rich, with Ti from hcp Ti": {"HSE06": 1.75, "r²SCAN+rVV10": 2.03, "rev-vdW-DF2": 2.02}, "Se-rich, with Ti from hcp Ti": {"HSE06": 2.72, "r²SCAN+rVV10": 2.85, "rev-vdW-DF2": 2.76}}, "charge_with_the_Fermi_level_at_mid_gap": {"HSE06": "0", "screened hybrid": "0", "r²SCAN+rVV10": "0", "rev-vdW-DF2": "0"}, "charges_stable_within_the_gap": {"HSE06": [1, 0, -1], "screened hybrid": [1, 0, -1]}, "charge_transition_levels": [{"transition": "(+1/0)", "from_the_vacuum_eV": {"HSE06": -5.25, "screened hybrid": -5.29, "r²SCAN+rVV10": -5.3, "rev-vdW-DF2": -5.36, "r²SCAN+rVV10 with spin–orbit coupling": -5.25}, "above_the_valence_band_eV": {"HSE06": 0.22, "screened hybrid": 0.48, "r²SCAN+rVV10": 0.05, "rev-vdW-DF2": -0.05, "r²SCAN+rVV10 with spin–orbit coupling": -0.17}, "below_the_conduction_band_eV": {"HSE06": 1.85, "screened hybrid": 2.1, "r²SCAN+rVV10": 1.66, "rev-vdW-DF2": 1.65, "r²SCAN+rVV10 with spin–orbit coupling": 1.58}}, {"transition": "(0/-1)", "from_the_vacuum_eV": {"HSE06": -3.46, "screened hybrid": -3.45, "r²SCAN+rVV10": -3.47, "rev-vdW-DF2": -3.53, "r²SCAN+rVV10 with spin–orbit coupling": -3.47}, "above_the_valence_band_eV": {"HSE06": 2.01, "screened hybrid": 2.31, "r²SCAN+rVV10": 1.87, "rev-vdW-DF2": 1.79, "r²SCAN+rVV10 with spin–orbit coupling": 1.62}, "below_the_conduction_band_eV": {"HSE06": 0.06, "screened hybrid": 0.26, "r²SCAN+rVV10": -0.17, "rev-vdW-DF2": -0.19, "r²SCAN+rVV10 with spin–orbit coupling": -0.2}}], "agreement_of_the_methods": "HSE06, r²SCAN+rVV10 and rev-vdW-DF2 agree on the sign of the formation energy from the elements, and span 0.13 eV, or 5% of the largest. HSE06, screened hybrid, r²SCAN+rVV10 and rev-vdW-DF2 agree on its charge at mid-gap. From the vacuum, the 4 functionals' (+1/0) levels span 0.11 eV, or 5% of HSE06's gap. From the vacuum, the 4 functionals' (0/-1) levels span 0.08 eV, or 4% of HSE06's gap.", "states": [{"charge": 1, "method": "HSE06", "net_spin_μB": 1, "structure": "One Ti lies 0.21 Å outwards and 0.58 Å sideways from a site of Se, with 4 W at 2.58 (×2), 3.00 and 3.69 Å and 4 Se at 2.71 (×2) and 3.26 (×2) Å.", "largest_moments_μB": ["Ti 0.84", "W 0.24", "W -0.14", "W -0.13"], "Bader_charges_e": ["Ti +1.16"], "one_electron_levels_in_the_gap_eV": {"HSE06": ["1.68: up, empty, 40% on W, 33% on Ti, 27% on Se", "1.84: up, empty, 56% on W, 26% on Se, 18% on Ti", "1.91: up, empty, 52% on W, 32% on Ti, 16% on Se", "1.02: down, empty, 53% on W, 25% on Se, 22% on Ti", "1.92: down, empty, 41% on W, 32% on Se, 26% on Ti"], "r²SCAN+rVV10 with spin–orbit coupling": ["0.37: empty", "0.98: empty", "1.08: empty", "1.16: empty", "1.28 (×2): empty"]}, "charge_correction_eV": 0.8, "nearest_atoms": ["Ti 0.00 0.00 1.78", "W -2.02 1.16 -0.10", "W 1.10 1.25 -0.19", "W -0.54 -1.58 -0.19", "Se 2.68 0.29 1.62", "Se 1.09 -2.47 1.62", "Se -2.07 3.04 1.59", "Se -3.68 0.26 1.59", "Se 1.09 3.07 1.58", "Se -2.12 -2.48 1.58", "Se -0.49 0.28 -1.89", "W 2.76 -1.60 -0.06"]}, {"charge": 0, "method": "HSE06", "net_spin_μB": 0, "structure": "One Ti lies 0.12 Å outwards from a site of Se, with 3 W at 2.61 Å and 6 Se at 3.18 Å.", "Bader_charges_e": ["Ti +1.12"], "one_electron_levels_in_the_gap_eV": {"HSE06": ["0.12 (×2): filled, 64% on W, 26% on Se, 11% on Ti"], "r²SCAN+rVV10 with spin–orbit coupling": ["1.33 (×2): empty"]}, "nearest_atoms": ["Ti 0.00 0.00 1.68", "W -1.59 0.92 -0.18", "W 0.00 -1.83 -0.18", "W 1.58 0.92 -0.18", "Se 3.17 -0.01 1.58", "Se 1.59 -2.74 1.58", "Se -1.58 2.76 1.58", "Se -3.18 -0.01 1.58", "Se 1.57 2.76 1.58", "Se -1.60 -2.74 1.58", "Se 0.00 0.00 -1.91"]}, {"charge": -1, "method": "HSE06", "net_spin_μB": 1, "structure": "One Ti lies 0.22 Å outwards and 0.07 Å sideways from a site of Se, with 3 W at 2.68 (×2) and 2.73 Å and 6 Se at 3.12 (×2), 3.20 (×2) and 3.24 (×2) Å.", "largest_moments_μB": ["Ti 1.23", "W -0.16", "W -0.16", "W -0.15", "W 0.10"], "Bader_charges_e": ["Ti +1.08"], "one_electron_levels_in_the_gap_eV": {"HSE06": ["0.44 (×2): up, filled, 48% on W, 30% on Ti, 22% on Se", "0.88: up, filled, 66% on Ti, 20% on W, 14% on Se", "0.63: down, filled, 56% on W, 24% on Se, 20% on Ti", "0.67: down, filled, 56% on W, 24% on Se, 19% on Ti"], "r²SCAN+rVV10 with spin–orbit coupling": ["0.15: filled", "0.27: filled", "0.36 (×2): filled", "1.19: filled"]}, "charge_correction_eV": 0.69, "nearest_atoms": ["Ti 0.00 0.00 1.79", "W -1.65 0.96 -0.16", "W 1.56 0.96 -0.17", "W -0.05 -1.82 -0.18", "Se 1.54 -2.70 1.58", "Se 3.12 0.02 1.58", "Se -1.63 2.80 1.58", "Se -3.23 0.03 1.58", "Se -1.65 -2.72 1.57", "Se 1.54 2.80 1.57", "Se -0.05 0.04 -1.86"]}], "run_times": ["r²SCAN+rVV10 single point in our DFT code (48 atoms): 18 s on 4 vCPUs (AMD EPYC).", "r²SCAN+rVV10 rough relaxations of the search, up to eight in turn, in our DFT code, 19 runs (48 atoms): 65 to 3,442 s each on 4 vCPUs (AMD EPYC, Intel Xeon).", "relaxations with a learned potential, and not DFT (48 atoms): 6 s on one shared H100.", "relaxations with the learned potential PET-MAD, and not DFT (48 atoms): 117 s on 16 vCPUs (AMD EPYC).", "r²SCAN+rVV10 single point in our DFT code, 7 runs (108 atoms): 36 to 182 s each on 16 vCPUs (AMD EPYC).", "r²SCAN+rVV10 relaxation in our DFT code, 9 runs (108 atoms): 90 to 374 s each on 16 vCPUs (AMD EPYC, Intel Xeon).", "HSE06 single point in our DFT code (108 atoms): 14 s on one H200.", "HSE06 relaxation in our DFT code, 6 runs (108 atoms): 14 to 34 s each on one H200.", "HSE06 relaxation in our DFT code, 4 runs (108 atoms): 466 to 2,281 s each on 16 vCPUs (AMD EPYC, Intel Xeon).", "HSE06 search for a lower electronic state in our DFT code, 3 runs (108 atoms): 39 to 105 s each on one H200.", "r²SCAN+rVV10 search for a lower electronic state in our DFT code, 5 runs (108 atoms): 314 to 1,212 s each on 16 vCPUs (AMD EPYC).", "screened hybrid single point in our DFT code (108 atoms): 24 s on one H100.", "screened hybrid single point with a search for a lower electronic state in our DFT code, 3 runs (108 atoms): 46 to 99 s each on one H200.", "rev-vdW-DF2 single point in our DFT code (108 atoms): 27 s on 16 vCPUs (AMD EPYC).", "rev-vdW-DF2 relaxation with a search for a lower electronic state in our DFT code, 5 runs (108 atoms): 75 to 333 s each on 16 vCPUs (AMD EPYC, Intel Xeon).", "r²SCAN+rVV10 spin–orbit single point in our DFT code (108 atoms): 14 s on one H100.", "r²SCAN+rVV10 spin–orbit single point with a search for a lower electronic state in our DFT code, 4 runs (108 atoms): 18 to 66 s each on one H200.", "HSE06 search for a lower electronic state in our DFT code, 2 runs (108 atoms): 2,273 to 3,493 s each on 32 vCPUs (Intel Xeon).", "screened hybrid single point with a search for a lower electronic state in our DFT code, 2 runs (108 atoms): 2,091 to 5,293 s each on 32 vCPUs (AMD EPYC, Intel Xeon).", "r²SCAN+rVV10 spin–orbit single point with a search for a lower electronic state in our DFT code (108 atoms): 276 s on 32 vCPUs (Intel Xeon)."]}